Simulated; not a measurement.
{"formula": "Mg2NiAu", "space_group": "P4/mmm", "property": "plasma frequency and Fermi velocity", "method": {"name": "r²SCAN", "program": "The DFT code and BoltzTraP2 26.3.1", "known_error": "In our tests on 28 metals, its plasma frequencies missed the measured ones by 13% in the median and were mostly too high, most of all in the magnets Fe and FeSn, at 1.7 and 2.6 times the measured."}, "notes": ["BoltzTraP2 interpolated the bands from 294 irreducible k-points. The sums over the Fermi surface are at 300 K, without spin–orbit coupling. The plasma frequency is Drude's, unscreened. All electrons are taken to have one mean free path λ, which isn't calculated. Correlations that make electrons heavier are left out."], "values": {"plasma_frequency_eV": 6.87, "rms_fermi_velocity_1e5_m_per_s": 8.24, "resistivity_times_mean_free_path_1e-16_ohm_m2": 8.82, "lowest_plasma_frequency_eV": 6.8, "highest_plasma_frequency_eV": 6.91, "resistivity_times_mean_free_path_along_best_axis_1e-16_ohm_m2": 8.47, "resistivity_times_mean_free_path_along_worst_axis_1e-16_ohm_m2": 9.61}, "structure": {"cell": {"a": 4.305, "c": 3.376}, "sites": [["Mg", "2e", 0, 0.5, 0.5], ["Ni", "1a", 0, 0, 0], ["Au", "1c", 0.5, 0.5, 0]], "relaxed_in": "r²SCAN", "starting_structure": "a calculated one from the Alexandria database"}, "ground_state": {"method": "r²SCAN", "program": "dft", "energy_above_hull_meV_per_atom": 87, "magnetic_order": "none"}, "notes_on_the_results": {"notes": ["The plasma frequency is 6.91 eV in the ab plane and 6.80 along c, with a root mean square of 6.87. On their own k-mesh, these sums have 0.42 states per eV and atom at the Fermi level.", "The resistivity times λ is 8.47 × 10⁻¹⁶ Ω m² in the ab plane and 9.61 along c, with a harmonic mean of 8.82."]}, "run_times": {"this_property": ["r²SCAN single point with band energies, 3 runs (4 atoms, 686 k-points): from 7 s (bands at 120 k-points) to 9 s (bands at 320 k-points) on 4 vCPUs (Intel Xeon), summing to 24 s.", "BoltzTraP2, band interpolation and Boltzmann transport, 2 runs (4 atoms, 4 bands): 15 s (120 irreducible k-points) and 17 s (294 irreducible k-points) on 4 vCPUs (Intel Xeon).", "Together these used 3.7 vCPU-minutes."]}}